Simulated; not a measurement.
{"formula": "PdRhF6", "space_group": "R-3", "property": "a calculation that gave no result", "of": {"calculation": "the phonons' Boltzmann equation", "settings": {"functional": "r2SCAN", "temperature": 300, "grain": 100}}, "method": {"name": "the phonons' Boltzmann equation, for the crystal as relaxed in r²SCAN", "program": "dft"}, "notes": ["The remaining notes are on the crystal's structure and ground state.", "r²SCAN can choose the wrong magnetic order, or give one to a crystal that really has none."], "caution": "The crystal's structure or ground state is in some doubt; see the notes after the results.", "structure": {"cell": {"a": 4.931, "c": 13.945}, "sites": [["Pd", "3a", 0, 0, 0], ["Rh", "3b", 0, 0, 0.5], ["F", "18f", 0.0118, 0.341, 0.2477]], "relaxed_in": "r²SCAN", "starting_structure": "a calculated one from the Open Quantum Materials Database"}, "ground_state": {"method": "r²SCAN", "program": "dft", "energy_above_hull_meV_per_atom": 14, "magnetic_order": "antiferromagnetic"}, "notes_on_the_results": {"notes": ["The conductivity isn't settled, since in 2 of the first 2 pairs of displaced supercells the electrons settled with other magnetic moments than the crystal's at rest.", "The remaining notes are on the crystal's structure and ground state.", "In its magnetic order, a distortion strains the crystal by up to 2.8% and shifts atoms by up to 0.05 Å, which is averaged out in the structure that is given.", "Without a U, the gap in r²SCAN of a compound with moments on an open d shell can be several times too narrow."]}, "run_times": {"this_calculation": ["Drawing of randomly displaced supercells: 2 s on 4 vCPUs (AMD EPYC).", "r²SCAN single point, 4 runs (spin-polarised): from 61 s (48 atoms, 36 k-points) to 2.6 min (80 atoms, 3×3×3 k-mesh) on 16 vCPUs (AMD EPYC), summing to 7.2 min.", "Together these used 1.9 vCPU-hours."]}}